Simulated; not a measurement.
{"formula": "AuSnSe2", "space_group": "R-3m", "property": "orbital make-up of the electronic states", "method": {"name": "r²SCAN, with Löwdin's projections of the states", "program": "our DFT code", "known_error": "In our tests on 61 crystals, our DFT code and VASP agreed within 0.05 eV on a centre and 1 point on a share nine times in ten, but another choice of orbitals often changes a share by 10 to 60% of itself, and typically moves a centre by 0.1 eV, or by 0.3 for an early metal's d and 0.7 for a metal's p."}, "notes": ["Our DFT code projects the states on free atoms' orbitals, made orthogonal by Löwdin's method, and our own script averages over energy, so counts and shares are approximate.", "A shell's centre is the mean energy of the middle 80% of its filled states, over all its element's atoms, and its marks are the means around their 10% and 90% points. Its count includes its share of the bonds, so a formally empty shell has one too.", "Energies are from the Fermi level, and states are counted down to −12 eV, or −17 for Sn 5s, Sn 5p and Se 4p. A shell may have gaps between its marks, so its centre is a mean and needn't be a level. Weight in a distant band can pull a mark far out, and the centre too.", "Densities of states are of both spins, and are converged to about 5%, except beside narrow peaks and in dips. Those at the Fermi level are averaged over about 0.1 eV, so beside a steep edge they take in its tail.", "The rest of the states lies in shells that aren't named, such as most elements' outer s, or in no orbital, as between the atoms. Most metals' empty p shells aren't projected on, so their neighbours' counts and shares take in part of that weight.", "These states are calculated without spin–orbit coupling, which would split Au 5d, Se 4p and Sn 5p."], "structure": {"cell": {"a": 4.046, "c": 19.257}, "sites": [["Au", "3a", 0, 0, 0], ["Sn", "3b", 0, 0, 0.5], ["Se", "6c", 0, 0, 0.2539]], "relaxed_in": "r²SCAN", "starting_structure": "a calculated one from the Alexandria database"}, "values": {"filled_shells": {"Au 5d": {"electrons_per_atom": 9.6, "centre_eV": -3.76, "lower_mark_eV": -5.1, "upper_mark_eV": -1.9}, "Sn 5s": {"electrons_per_atom": 1.7, "centre_eV": -6.61, "lower_mark_eV": -10.2, "upper_mark_eV": -1.7}, "Sn 5p": {"electrons_per_atom": 1.9, "centre_eV": null, "lower_mark_eV": null, "upper_mark_eV": -1.0}, "Se 4p": {"electrons_per_atom": 4.5, "centre_eV": -3.64, "lower_mark_eV": -6.7, "upper_mark_eV": -0.9}}, "states_at_the_fermi_level_per_eV_per_atom": 0.21, "mean_states_per_eV_per_atom_in_ranges_from_the_fermi_level": {"−1.5 to 0 eV": 0.49, "−0.3 to 0 eV": 0.27, "0 to 0.3 eV": 0.22, "0 to 1.5 eV": 0.24}, "shares_at_the_fermi_level_percent": {"Se 4p": 47, "Sn 5s": 18, "Au 5d": 11, "Sn 5p": 11, "the rest": 13}, "states_at_the_fermi_level_per_eV_per_atom_of_its_element": {"Au 5d": 0.096, "Sn 5s": 0.15, "Sn 5p": 0.094, "Se 4p": 0.2}}, "ground_state": {"method": "r²SCAN", "program": "our DFT code", "energy_above_hull_meV_per_atom": 125, "magnetic_order": "none"}, "notes_on_the_results": {"notes": ["Part of Sn 5p lies far down, among the s bands, which pull its lower mark down to −13.8 eV, and can pull its centre too, which comes out at −4.95 eV, so neither is given as a value.", "Within 1.5 eV of the Fermi level the density of states, per eV and atom and averaged over about 0.1 eV, is highest (0.57) at −0.90 eV. Within 1.5 eV of the Fermi level it is lowest (0.17) at +1.25 eV."]}, "run_times": {"this_property": ["Our DFT code, r²SCAN single point with density of states (4 atoms, 10×10×10 k-mesh, 19×19×19 k-mesh for the density of states): 17 s on 16 vCPUs (AMD EPYC)."]}}